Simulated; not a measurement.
{"formula": "Fe8Co2Ge", "space_group": "C2/m", "property": "Bader charges", "method": {"name": "r²SCAN, with Bader's analysis of the density", "program": "our DFT code", "known_error": "In our tests on over 100 crystals, our DFT code's and VASP's mean charges of an element differed by 0.01 e in the median, and by about 0.3 e at most, in perchlorates, where our DFT code's match a calculation with all the electrons."}, "notes": ["Sites are numbered by element in the order of the structure's list, and are given only where an element's atoms differ by 0.05 e or more.", "A Bader charge is not an oxidation state: in a salt it's usually smaller, and in an alloy it also counts how the atoms share the space.", "Our own script averages the atoms' charges, and gives any maximum of the density on a bond between two like atoms of a non-metal or metalloid to those atoms.", "Electrons between the atoms, as in an electride, count as an atom's unless the density has a maximum there.", "The remaining notes are on the crystal's structure and ground state.", "r²SCAN puts the magnetic metals Cr, Fe and Co too low in energy beside many of their compounds, so one that has been made can seem unstable, most of all where that element is among its competing phases.", "r²SCAN can give a metal moments that are too large, or that the real one lacks, and can choose the wrong order."], "values": {"mean_charges_e": {"Fe": 0.09, "Co": -0.17, "Ge": -0.41}, "charges_of_unlike_sites_e": {"Fe1": 0.11, "Fe2": 0.12, "Fe3": 0.1, "Fe4": 0.05}, "mean_basin_volumes_Å3": {"Fe": 11.4, "Co": 11.8, "Ge": 14.7}}, "structure": {"cell": {"a": 14.516, "b": 2.918, "c": 6.351, "beta": 105.54}, "sites": [["Fe", "4i", 0.0921, 0, 0.4498], ["Fe", "4i", 0.1811, 0, 0.9033], ["Fe", "4i", 0.3581, 0, 0.8154], ["Fe", "4i", 0.4546, 0, 0.2795], ["Co", "4i", 0.273, 0, 0.3654], ["Ge", "2a", 0, 0, 0]], "relaxed_in": "r²SCAN", "starting_structure": "a calculated one from the Alexandria database"}, "ground_state": {"method": "r²SCAN", "program": "our DFT code", "energy_above_hull_meV_per_atom": 53, "magnetic_order": "ferromagnetic"}, "run_times": {"this_property": ["Our DFT code, r²SCAN single point with Bader charges (11 atoms, 756 k-points, spin-polarised): 81 s on 16 vCPUs (AMD EPYC)."]}}